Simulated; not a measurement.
{"formula": "Al2C", "space_group": "P6_3/mmc", "property": "effective masses", "method": {"name": "r²SCAN without spin–orbit coupling or phonons, as the bare bands' conductivity masses, averaged over each edge's carriers at 300 K", "program": "The DFT code and BoltzTraP2 26.3.1", "known_error": "Our tests don't cover masses that fail their checks, or that are from a gap under 0.1 eV."}, "notes": ["Carrier masses, by BoltzTraP2 on the DFT code's bands in r²SCAN without spin–orbit coupling, whose gap is 0.07 eV. They are averaged over the carriers in all of a band edge's valleys at 300 K, with one relaxation time. Below, k is in the reciprocal axes of the conventional cell. The figures in these notes are only a guide, and aren't given as values."], "caution": "Some of these results are doubtful; see the notes after them.", "values": {"electron_mass_mₑ": null, "hole_mass_mₑ": null}, "structure": {"cell": {"a": 3.121, "c": 9.332}, "sites": [["Al", "4f", "1/3", "2/3", 0.1096], ["C", "2a", 0, 0, 0]], "relaxed_in": "r²SCAN", "starting_structure": "a calculated one from the Alexandria database"}, "ground_state": {"method": "r²SCAN", "program": "dft", "energy_above_hull_meV_per_atom": 101, "magnetic_order": "none"}, "notes_on_the_results": {"notes": ["Electrons, whose edge lies at M: 0.13 mₑ in the ab plane and 0.27 along c, with a harmonic mean of 0.16. Their density-of-states mass, with all bands and valleys, is 0.40 mₑ. At the edge's own wavevector, the next band lies 1.77 eV higher. Among the states within 0.1 eV of the edge, that vertical distance falls to about 1.70 eV.", "Holes, whose edge lies at a point near k = (0.11, 0.11, 0): 3.41 mₑ in the ab plane and 0.15 along c, with a harmonic mean of 0.40. Their density-of-states mass, with all bands and valleys, is 3.83 mₑ. At the edge's own wavevector, the next band lies 1.72 eV lower. Among the states within 0.1 eV of the edge, that vertical distance falls to about 0.75 eV.", "With a gap under 0.1 eV the masses are unsure, since a slight error in the levels could close it, or change a light mass greatly.", "The remaining notes are on the crystal's structure and ground state.", "In r²SCAN, a gap as narrow as this crystal's is often half the real one, or less."]}, "run_times": {"this_property": ["r²SCAN single point with band energies, 7 runs (6 atoms, 845 k-points): from 5 s (bands at 63 k-points) to 15 s (bands at 320 k-points) on 4 vCPUs (AMD EPYC), summing to 69 s.", "BoltzTraP2, band interpolation and Boltzmann transport (6 atoms, 2 bands, 523 irreducible k-points): 72 s on 4 vCPUs (AMD EPYC).", "Together these used 9.4 vCPU-minutes."]}}